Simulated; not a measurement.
{"formula": "LaRu2Ga3", "space_group": "Cmcm", "property": "Mössbauer parameters", "of": {"nucleus": "99Ru"}, "method": {"name": "r²SCAN", "program": "dft", "known_error": "In our tests its isomer shifts missed 11 measured ones by 0.06 mm/s on average, of a range of 1.9."}, "notes": ["The parameters are for atoms at rest. Velocities are for the γ ray of 89.4 keV. The coupling is eQVzz, for the excited level's tabulated quadrupole moment Q of +231 mb (Stone, IAEA, INDC(NDS)-0833, 2021).", "The isomer shift is against Ru metal, from the density at the nucleus by a straight line that is fitted to the measured shifts of 11 sites. Four of those are complex ions, which we calculated in salts of our own choice. We haven't compared this nucleus's calculated couplings with measured ones."], "values": {"sites": {"Ru": {"isomer_shift_mm_per_s": -0.42, "quadrupole_coupling_mm_per_s": -0.62, "Vzz_1e21_V_per_m2": -8.06, "asymmetry": 0.45, "Vzz_axis": "at 48° to its shortest bond (to Ga)"}}}, "structure": {"cell": {"a": 9.804, "b": 7.77, "c": 5.768}, "sites": [["La", "4c", 0, 0.1583, 0.25], ["Ru", "8e", 0.2938, 0, 0], ["Ga", "4c", 0, 0.5505, 0.25], ["Ga", "8g", 0.1852, 0.7807, 0.25]], "relaxed_in": "r²SCAN", "starting_structure": "a calculated one from the Alexandria database"}, "ground_state": {"method": "r²SCAN", "program": "dft", "energy_above_hull_meV_per_atom": 0, "magnetic_order": "none"}, "notes_on_the_results": {"notes": ["By Löwdin's projections, Ru's d orbitals hold 7.49 electrons, and dxy + dx²−y² − (dxz + dyz)/2 − dz² is +0.15, with z along the axis of Vzz. These counts move charge from anions to cations, so they compare only between sites with like neighbours, and to about 0.03 electron. A positive imbalance makes Vzz more positive, but uneven p orbitals, which aren't counted, often outweigh it."]}, "run_times": {"this_property": ["r²SCAN single point with electric field gradients, 2 runs (12 atoms): 12 s (420 k-points) and 19 s (900 k-points) on 16 vCPUs (AMD EPYC).", "r²SCAN single point (12 atoms, 420 k-points): 17 s on 16 vCPUs (AMD EPYC).", "Together these used 13 vCPU-minutes."]}}